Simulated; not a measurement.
{"formula": "Pd5Pt2Au2", "space_group": "P-1", "property": "orbital make-up of the electronic states", "method": {"name": "r²SCAN, with Löwdin's projections of the states", "program": "our DFT code", "known_error": "In our tests on 61 crystals, our DFT code and VASP agreed within 0.05 eV on a centre and 1 point on a share nine times in ten, but another choice of orbitals often changes a share by 10 to 60% of itself, and typically moves a centre by 0.1 eV, or by 0.3 for an early metal's d and 0.7 for a metal's p."}, "notes": ["Our DFT code projects the states on free atoms' orbitals, made orthogonal by Löwdin's method, and our own script averages over energy, so counts and shares are approximate.", "A shell's centre is the mean energy of the middle 80% of its filled states, over all its element's atoms, and its marks are the means around their 10% and 90% points. Its count includes its share of the bonds, so a formally empty shell has one too.", "Energies are from the Fermi level, and states are counted down to −12 eV. A shell may have gaps between its marks, so its centre is a mean and needn't be a level. Weight in a distant band can pull a mark far out, and the centre too.", "Densities of states are of both spins, and are converged to about 5%, except beside narrow peaks and in dips. Those at the Fermi level are averaged over about 0.1 eV, so beside a steep edge they take in its tail.", "The rest of the states lies in shells that aren't named, such as most elements' outer s, or in no orbital, as between the atoms. Most metals' empty p shells aren't projected on, so their neighbours' counts and shares take in part of that weight.", "These states are calculated without spin–orbit coupling, which would split Au 5d and Pt 5d."], "caution": "The crystal's structure or ground state is in some doubt; see the notes after the results.", "values": {"filled_shells": {"Pd 4d": {"electrons_per_atom": 9.3, "centre_eV": -2.44, "lower_mark_eV": -4.9, "upper_mark_eV": -0.5}, "Pt 5d": {"electrons_per_atom": 9.0, "centre_eV": -2.77, "lower_mark_eV": -5.2, "upper_mark_eV": -0.4}, "Au 5d": {"electrons_per_atom": 9.7, "centre_eV": -4.13, "lower_mark_eV": -5.8, "upper_mark_eV": -1.4}}, "states_at_the_fermi_level_per_eV_per_atom": 1.23, "mean_states_per_eV_per_atom_in_ranges_from_the_fermi_level": {"−1.5 to 0 eV": 1.65, "−0.3 to 0 eV": 1.68, "0 to 0.3 eV": 0.88, "0 to 1.5 eV": 0.41}, "shares_at_the_fermi_level_percent": {"Pd 4d": 59, "Pt 5d": 29, "Au 5d": 6, "the rest": 6}, "states_at_the_fermi_level_per_eV_per_atom_of_its_element": {"Pd 4d": 1.32, "Pt 5d": 1.59, "Au 5d": 0.34}}, "structure": {"cell": {"a": 4.838, "b": 4.86, "c": 6.276, "alpha": 75.07, "beta": 82.83, "gamma": 80.43}, "sites": [["Pd", "1a", 0, 0, 0], ["Pd", "2i", 0.1115, 0.5504, 0.7745], ["Pd", "2i", 0.2199, 0.1117, 0.5558], ["Pt", "2i", 0.33, 0.6661, 0.3404], ["Au", "2i", 0.443, 0.2228, 0.1133]], "relaxed_in": "r²SCAN", "starting_structure": "a calculated one from the Alexandria database"}, "ground_state": {"method": "r²SCAN", "program": "our DFT code", "energy_above_hull_meV_per_atom": 51, "magnetic_order": "ferromagnetic", "kind_of_order_is_decided_in_this_method": false}, "notes_on_the_results": {"notes": ["Within 1.5 eV of the Fermi level the density of states, per eV and atom and averaged over about 0.1 eV, is highest (2.01) at −0.40 eV. Within 1.5 eV of the Fermi level it is lowest (0.25) at +1.45 eV.", "The remaining notes are on the crystal's structure and ground state.", "The magnetic order is undecided, since the lowest states are too close to rank with confidence. DFT often gives a metal weak moments that the real one lacks, so this one's may not be real.", "The moments vanish in a run with spin–orbit coupling, so the magnetic order that is given may exist only without it."]}, "run_times": {"this_property": ["Our DFT code, r²SCAN single point with density of states (9 atoms, 384 k-points, 2,156-point k-mesh for the density of states, spin-polarised): 2.3 min on 16 vCPUs (AMD EPYC)."]}}